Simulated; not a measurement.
{"reaction": "AlBr3(py) → AlBr3 + pyridine", "what": "Loss of py from tribromo(pyridine)aluminium as a neutral molecule, in the gas", "ligands": {"py": "pyridine"}, "about": "Each species is calculated as one uncharged molecule in vacuum, in its lowest form found, whatever its form in a real solid, liquid or vapour. Molecules are chosen to fill series, and some have never been made.", "series": ["Loss of py from MBr3(py) as a neutral molecule, in the gas", "Loss of L from AlBr3L as a neutral molecule, in the gas", "Loss of py from Al(py)Z3 as a neutral molecule, in the gas"], "method": {"program": "The DFT code, in Gaussian basis sets, with all electrons and scalar relativity (X2C).", "structures": "Shapes, conformers and spins were searched with the learned potential OrbMol-v2. The lowest few of each spin were then relaxed in PBE0-D3(BJ), which also gave the harmonic vibrations. That used x2c-TZVPPall on C and H, and the energies' basis on other atoms.", "energies": "Single points on those structures, each with a search for lower electronic states, in x2c-TZVPPall (quadruple zeta from K on) with added diffuse functions, and with no counterpoise correction. Open shells are unrestricted, and so is a singlet where that lowers it. Each species has the spin that is lowest in ωB97M-V, which is the main method. ωB97M(2) is a double hybrid.", "CCSD(T)": "On restricted Hartree–Fock orbitals, in x2c-TZVPPall, plus MP2's change on going to x2c-QZVPPall with added diffuse functions. Hf to Hg instead have cc-pwCVTZ-PP and cc-pwCVQZ-PP, with core potentials. The valence is correlated, with any shells just under it, and the rest is frozen. It isn't extrapolated to a complete basis.", "thermal_terms": "An ideal gas at 1 bar, of rigid rotors with PBE0-D3(BJ)'s unscaled harmonic vibrations. The entropy of modes under about 100 cm⁻¹ is damped by Grimme's formula. Only one conformer counts, so entropies and free energies of floppy molecules are rough. All the methods share these terms, and the spin–orbit shift.", "charges_and_bond_orders": "Intrinsic charges and spin populations come from the DFT code's own form of intrinsic atomic orbitals, and bond orders are Wiberg–Mayer indices in similar orbitals.", "spin_orbit_coupling": "Only degenerate radicals' first-order lowering is counted, from their PBE0 orbitals, or for a free atom from the DFT code's built-in PBE atom."}, "check_against_measurements": "On 25 measured binding enthalpies of neutral ligands (mostly CO on transition metals, and amines and ethers on group 13), ωB97M-V is off by a mean of 13 kJ/mol (12%), and misses the marks that were set beforehand. Its changes between like molecules are 52% off, and 23 of the 27 clear ones have the right sign. The other methods' mean errors are PBE0-D3(BJ) 14% (a miss), r²SCAN-D4 17% (a miss), ωB97M(2) 27% (a miss), CCSD(T) 9.9% on 18. CCSD(T)'s leaves out 2 cases with a free Cu atom or opposed spins, withheld by a rule made after this check showed that such values can be far off.", "check_of_the_search": "Of 139 random reactions that were searched again, with 2.5 times the effort and other random starts, 0 of 263 species and 2 of 32 saddles came out over 4 kJ/mol lower. The largest fall in a barrier was 41 kJ/mol (13%). The reaction enthalpies moved by a mean of 0.1 kJ/mol (0.04%). That leaves out 1 whose repeat hadn't ended.", "products_less_reactants": {"enthalpy_at_298_K_kJ_per_mol": {"ωB97M-V": 165.6, "PBE0-D3(BJ)": 167.1, "r²SCAN-D4": 164.7, "ωB97M(2)": 167.8, "CCSD(T)": 168.1}, "agreement": "The 5 values agree on its sign. They span 3 kJ/mol, or 2% of ωB97M-V's.", "its_parts_kJ_per_mol": {"ωB97M-V electronic energy": 173.5, "spin–orbit shift": 0.0, "PBE0-D3(BJ) zero-point energy": -6.9, "heating to 298 K": -1.1}, "PBE0-D3(BJ)_entropy_at_298_K_J_per_mol_K": 166, "ωB97M-V_Gibbs_energy_at_1_bar_kJ_per_mol": {"298 K": 116, "500 K": 80, "700 K": 44}, "D3(BJ)_dispersion's_part_of_PBE0's_value_kJ_per_mol": 19.3}, "the_broken_bond_in_PBE0-D3(BJ)": {"ligand": "py", "distances_Å": {"Al–N": 1.984}, "bond_order": 0.44, "relaxed_force_constant_N_per_m": 155, "ligand's_intrinsic_charge_e": 0.29, "ligand's_Bader_charge_e": 0.02, "electronic_energy_to_part_the_unrelaxed_fragments_kJ_per_mol": 215, "their_relaxation_afterwards_kJ_per_mol": {"the rest": -37, "the ligand": -3}}, "ceilings_on_the_rate": {"method": "A rough ceiling, as no path was searched: the equilibrium constant, times the rate at which the two products would rejoin if every collision of hard spheres 5 Å across did so, and at most kT/h. A barrier to rejoining, a change of spin or the need to line up makes the real rate lower, perhaps by powers of ten. It's the forward rate alone, in the high-pressure limit, so a small molecule at a reactor's pressure can be far slower, and a surface far faster. The rates aren't checked against measurements, and an error of 10 kJ/mol changes one 8-fold at 300 °C. The methods share their entropies, whose error can be tenfold too, and isn't in the spread.", "200 °C": {"log10_of_the_rate_per_s": {"ωB97M-V": 0.3, "PBE0-D3(BJ)": 0.2, "r²SCAN-D4": 0.4, "ωB97M(2)": 0.1, "CCSD(T)": 0.1}, "spread_across_methods_in_powers_of_ten": 0.4, "in_ωB97M-V": {"set_by": "the products' parting", "ΔH_kJ_per_mol": 163, "log10_of_the_prefactor_of_exp(−ΔH/RT)_per_s": 18.4}}, "300 °C": {"log10_of_the_rate_per_s": {"ωB97M-V": 3.6, "PBE0-D3(BJ)": 3.4, "r²SCAN-D4": 3.6, "ωB97M(2)": 3.4, "CCSD(T)": 3.3}, "spread_across_methods_in_powers_of_ten": 0.3, "in_ωB97M-V": {"set_by": "the products' parting", "ΔH_kJ_per_mol": 162, "log10_of_the_prefactor_of_exp(−ΔH/RT)_per_s": 18.3}}, "400 °C": {"log10_of_the_rate_per_s": {"ωB97M-V": 5.8, "PBE0-D3(BJ)": 5.7, "r²SCAN-D4": 5.9, "ωB97M(2)": 5.6, "CCSD(T)": 5.6}, "spread_across_methods_in_powers_of_ten": 0.3, "in_ωB97M-V": {"set_by": "the products' parting", "ΔH_kJ_per_mol": 160, "log10_of_the_prefactor_of_exp(−ΔH/RT)_per_s": 18.2}}}, "species": [{"species": "AlBr3(py)", "name": "tribromo(pyridine)aluminium", "formula": "C5H5AlBr3N", "spin": "singlet", "starts_relaxed": {"by the learned potential": 32, "by DFT, until clearly higher": 1}, "in_PBE0-D3(BJ)": {"bonds_to_the_centre": [{"ligand": "Br", "count": 3, "distances_Å": {"Al–Br": 2.277}, "bond_order": 0.89, "relaxed_force_constant_N_per_m": 185, "ligand's_intrinsic_charge_e": -0.35}, {"ligand": "py", "count": 1, "distances_Å": {"Al–N": 1.984}, "bond_order": 0.44, "relaxed_force_constant_N_per_m": 155, "ligand's_intrinsic_charge_e": 0.29}], "angles_degrees": {"Br–Al–Br": [114, 115], "Br–Al–N": [102, 103, 105]}, "centre's_charge_e": {"intrinsic": 0.79, "Bader": 2.38}, "dipole_moment_D": 8.82, "highest_filled_level_eV": -7.61, "orbital_gap_eV": 4.96, "zero_point_energy_kJ_per_mol": 250.6, "entropy_at_298_K_J_per_mol_K": 460, "strongest_harmonic_infrared_bands_[cm⁻¹,km/mol]": [[361, 68], [467, 226], [712, 55], [1108, 45], [1499, 47]], "atoms_Å": "Al 0.000 0.000 0.000; Br 0.529 -2.054 0.828; Br 0.777 1.768 1.204; Br -2.147 0.240 -0.718; C 1.908 -0.777 -2.089; C 2.631 -0.635 -3.257; C 2.446 0.502 -4.024; C 1.541 1.462 -3.600; C 0.854 1.253 -2.424; N 1.037 0.152 -1.685; H 2.006 -1.643 -1.446; H 3.326 -1.410 -3.551; H 3.000 0.639 -4.944; H 1.365 2.365 -4.168; H 0.135 1.968 -2.045"}}, {"species": "AlBr3", "name": "aluminium tribromide", "formula": "AlBr3", "spin": "singlet", "starts_relaxed": {"by the learned potential": 16, "by DFT, until clearly higher": 3}, "in_PBE0-D3(BJ)": {"bonds_to_the_centre": [{"ligand": "Br", "count": 3, "distances_Å": {"Al–Br": 2.225}, "bond_order": 1.03, "relaxed_force_constant_N_per_m": 229, "ligand's_intrinsic_charge_e": -0.27}], "angles_degrees": {"Br–Al–Br": [120]}, "centre's_charge_e": {"intrinsic": 0.82, "Bader": 2.31}, "dipole_moment_D": 0.0, "highest_filled_level_eV": -8.61, "orbital_gap_eV": 6.89, "zero_point_energy_kJ_per_mol": 9.5, "entropy_at_298_K_J_per_mol_K": 345, "strongest_harmonic_infrared_bands_[cm⁻¹,km/mol]": [[170, 15], [507, 283]], "atoms_Å": "Al 0.000 0.000 0.000; Br 0.593 -1.362 -1.656; Br -0.031 2.201 -0.326; Br -0.561 -0.838 1.983"}}, {"species": "pyridine", "name": "pyridine", "formula": "C5H5N", "smiles": "c1ccncc1", "spin": "singlet"}], "run_times": ["search over shapes, conformers and spins, with the learned potential OrbMol-v2, 3 runs (4 to 15 atoms): 12 to 77 s each on 4 vCPUs (AMD EPYC).", "PBE0-D3(BJ) relaxations and vibrations, in the DFT code (15 atoms): 421 s on 8 vCPUs (AMD EPYC).", "single points in four functionals, with PBE0's charges and bond orders, in the DFT code (15 atoms): 175 s on 8 vCPUs (AMD EPYC).", "PBE0-D3(BJ) relaxations and vibrations, in the DFT code, 2 runs (4 to 11 atoms): 23 to 179 s each on 4 vCPUs (AMD EPYC).", "single points in four functionals, with PBE0's charges and bond orders, in the DFT code, 2 runs (4 to 11 atoms): 35 to 44 s each on 4 vCPUs (AMD EPYC).", "CCSD(T) in a triple-zeta basis, and MP2 in a quadruple-zeta one, in the DFT code (15 atoms): 22 s on one H200.", "CCSD(T) in a triple-zeta basis, and MP2 in a quadruple-zeta one, in the DFT code (4 atoms): 26 s on 8 vCPUs (AMD EPYC).", "CCSD(T) in a triple-zeta basis, and MP2 in a quadruple-zeta one, in the DFT code (11 atoms): 17 s on 16 vCPUs (AMD EPYC).", "PBE0-D3(BJ) single points of the two unrelaxed fragments, in the DFT code (4 atoms): 11 s on 8 vCPUs (AMD EPYC)."]}